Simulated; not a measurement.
{"fragment": "SiHOC(CF3)(CHC(CF3)(O))", "formula": "SiC5H2O2F6", "face": "Rh(211)", "about": "Part of a network of reactions for the thermal atomic layer deposition of Rh on itself. The slab was cut from the crystal at rev-vdW-DF2's lattice (a = 3.811 Å), and is 8.4 Å thick, with its lowest 50% of atoms held. It has (111) terraces three atoms wide, between (100) steps. In rev-vdW-DF2's tests of this slab with Cl, CO and an adatom, a finer k-mesh than the energies' moved an energy of adsorption by up to 0.02 eV (1.3%), a wider cell (where the site was the same) by 0.006 eV (0.4%), and more held layers by 0.03 eV (1.7%), where the percentages are of those energies' mean size. The clean slab has no moment in rev-vdW-DF2, but r²SCAN+rVV10 has a magnetic state that is 2 meV an atom lower, which isn't used.", "method": "Plane-wave PAW DFT. rev-vdW-DF2 made the structures and vibrations, from starts that learned potentials proposed, and r²SCAN+rVV10, optB88-vdW and RPBE are single points on those structures. optB88-vdW is close kin to rev-vdW-DF2, so their agreement shows little, and RPBE has no dispersion, so it binds large fragments too weakly. A star marks what is adsorbed. Each fragment is alone in its cell on a clean face, where a film that grows is crowded and rough. Energies are electronic, with no zero-point energy unless they say so. The slab is Rh120, with its lowest 60 atoms held, in a cell of 1.78 nm² by 25 Å, with a dipole correction. Its k-mesh is 2×2 shifted for structures and 2×2 shifted for energies, which are extrapolated from a Gaussian smearing of 0.2 eV. Each energy had a search for lower electronic states. rev-vdW-DF2's also tested for a magnet, and the other methods have spin only where it found one. Free molecules and solids were relaxed in rev-vdW-DF2 too, in cells and meshes of their own, and each method has one cutoff for them and the slab. Atoms count as bonded within 1.22 times the sum of their covalent radii plus 0.1 Å, and hollows of different stacking aren't told apart. Wavenumbers are with the slab held still, so by the reduced mass the stretch of a bond to one of its atoms is too low, by up to about half where that atom is much the lighter.", "search": "The learned potential PET-MAD relaxed 112 starts, which were made by docking it at random sites. It then tried 96 changes to the lowest. Another learned potential relaxed 144 more starts. DFT relaxed 5 of the proposed structures.", "known_errors": ["Against 9 binding energies of H, O and small molecules on Ru, Rh and Ir, derived from measurements, the mean absolute error was 0.33 eV (29% of the mean size) in rev-vdW-DF2, 0.49 (43%) in r²SCAN+rVV10, 0.33 (29%) in optB88-vdW and 0.29 (25%) in RPBE. In rev-vdW-DF2, all of them were too strong. RPBE's error is mostly that of NH₃ and two alkanes, which it binds too weakly or not at all. In rev-vdW-DF2, 7 differences between them of over 0.2 eV (0.61 on average) were 25% off, and 100% had the right sign. So rev-vdW-DF2 missed our pass mark (0.2 eV and 25%, with differences under 50% off and 85% right in sign). Trends between faces are barely tested. No measured case had a halogen, a precursor or a large ligand, or was on Mo or a compound.", "A random 75 early fragments were searched again, about three times as hard and from another seed. In rev-vdW-DF2 that found a state over 0.1 eV lower (3% of a mean formation energy) in 6 of them, by at most 0.8 eV. The larger ones among them had had about 50 to 65 starts on PET-MAD, where later ones have 112."], "first_starts_that_became_something_else_on_PET-MAD": {"SiOC(CF3)(CHC(CF3)(O))* + H*": 35, "cyclo[C(CF3)(CHC(CF3)(O))OSi]* + H*": 13, "cyclo[C(CF3)CHC(CF3)OSiHO]*": 7, "cyclo[C(CF3)CHC(CF3)OSiO]* + H*": 2, "others": 6}, "formation_energy_eV": {"reaction": "2 H2O(g) + 5 CH4(g) + SiH4(g) + 6 HF(g) → SiHOC(CF3)(CHC(CF3)(O))* + 16 H2(g)", "rev-vdW-DF2": 5.8, "r²SCAN+rVV10": 5.95, "optB88-vdW": 5.54, "RPBE": 9.49, "range": "3.95 eV, 59% of their mean size (0.41 eV without RPBE)", "signs": "agree"}, "in_rev-vdW-DF2": {"bonded": "O to 1 Rh; C to 1 Rh (×2); Si to 4 Rh", "bonds_to_the_slab_Å": {"O1–Rh(s)": [2.08], "C3–Rh(s)": [2.18], "C5–Rh(s)": [2.1], "Si7–Rh(s)": [2.33, 2.37, 2.91, 2.98]}, "own_bonds_Å": {"O1–C2": 1.27, "C2–C3": 1.42, "C3–C5": 1.46, "C5–O6": 1.38, "O6–Si7": 1.7, "Si7–H8": 1.5, "C5–C9": 1.53, "C9–F10": 1.35, "C9–F11": 1.35, "C9–F12": 1.37, "C2–C13": 1.55, "C13–F14": 1.35, "C13–F15": 1.35, "C13–F16": 1.35}, "bader_charge_e": 0.0, "bader_charges_e": {"O1": -1.06, "C2": 0.83, "C3": -0.09, "C5": 0.52, "O6": -1.31, "Si7": 1.91, "C9": 1.73, "F10": -0.61, "F11": -0.65, "F12": -0.64, "C13": 1.76, "F14": -0.63, "F15": -0.61, "F16": -0.63}, "work_function_eV": {"clean": 5.14, "with_it": 5.36}, "d_band_centre_of_the_bonded_atoms_when_clean_eV": -1.77, "largest_move_of_a_slab_atom_Å": 0.13, "wavenumbers_cm-1": "18 23 35 53 62 70 96 122 167 172 199 205 230 254 277 296 303 339 371 400 444 482 493 506 530 547 614 635 675 700 721 758 795 833 893 1001 1046 1066 1079 1101 1124 1177 1218 1228 1425 1455 2067 3095", "structure_Å": "O1 0.00 0.00 2.04; C2 -0.58 1.06 2.41; C3 -0.13 2.40 2.25; H4 -0.76 3.18 2.69; C5 1.23 2.78 1.88; O6 2.26 1.88 2.00; Si7 3.20 1.07 0.84; H8 3.83 0.09 1.79; C9 1.68 4.11 2.50; F10 1.92 3.95 3.82; F11 2.81 4.59 1.94; F12 0.72 5.09 2.40; C13 -1.91 0.83 3.17; F14 -2.70 1.93 3.16; F15 -1.64 0.53 4.47; F16 -2.60 -0.19 2.64; Rh(s) 0.63 -0.06 0.05; Rh(s) 0.12 2.69 0.10; Rh(s) 2.79 0.43 -1.37; Rh(s) 4.68 2.21 -0.62; Rh(s) 5.25 -0.45 -0.70"}, "doubts": ["Some of these results are doubtful; see the notes after them."], "notes_on_the_results": {"doubts": ["In DFT 4 of its 5 starts didn't stay whole, and the lowest of those became SiOC(CF3)(CHC(CF3)(O))* + H*, so this minimum may be a high and short-lived one, whose energy is no guide to how strongly the face binds it."]}, "run_times": ["a search for a fragment's poses with the learned potential PET-MAD (136 atoms): 2,178 s on 16 vCPUs (Intel Xeon).", "relaxations with a learned potential, and not DFT (136 atoms): 45 s on one shared H100.", "rev-vdW-DF2 relaxation of a slab, 6 runs (120 to 136 atoms): 124 to 1,359 s each on 16 vCPUs (AMD EPYC, Intel Xeon).", "rev-vdW-DF2 single point on a slab, with a search for lower electronic states, 3 runs (120 to 136 atoms): 351 to 678 s each on 16 vCPUs (AMD EPYC, Intel Xeon).", "r²SCAN+rVV10 single point on a slab, with a search for lower electronic states, 2 runs (120 to 136 atoms): 295 to 588 s each on 16 vCPUs (AMD EPYC, Intel Xeon).", "optB88-vdW single point on a slab, with a search for lower electronic states, 2 runs (120 to 136 atoms): 85 to 136 s each on 16 vCPUs (AMD EPYC).", "RPBE single point on a slab, with a search for lower electronic states, 2 runs (120 to 136 atoms): 174 to 198 s each on 16 vCPUs (Intel Xeon).", "rev-vdW-DF2 force constants of an adsorbate by finite differences in the DFT code, 3 runs (136 atoms): 3,039 to 7,995 s each on 16 vCPUs (Intel Xeon)."]}